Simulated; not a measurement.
{"formula": "KAuGeS3", "space_group": "P2_1/c", "property": "refractive index and optical absorption", "method": {"name": "r²SCAN+rVV10 by independent particles, moved to HSE06's gap, without excitons, local fields, phonons or spin–orbit coupling", "program": "dft", "known_error": "In our tests on 54 crystals with direct gaps over 1.2 eV, it missed the refractive index measured below the gap by 3% on average, while Abbe numbers were about a quarter too high, and absorption near the edge was often only half the measured."}, "notes": ["If p, d or f levels of Au form a band edge, spin–orbit coupling mixes them, which can brighten a weak or forbidden transition, though not one that parity forbids.", "The onsets share the error of HSE06's gap. In our tests on 150 semiconductors to which it gave 1 to 4 eV, HSE06 missed the measured gap by 0.3 eV on average, and was up to about 1 eV too narrow in ionic ones.", "Coordinates of k are in the reciprocal axes of the conventional cell.", "The remaining notes are on the crystal's structure and ground state.", "The gap in r²SCAN+rVV10 is typically 20 to 30% too narrow, by our tests.", "With spin–orbit coupling a gap in r²SCAN+rVV10 is usually too narrow, so it needn't be nearer the real one than the gap without."], "caution": "Some of these results are doubtful; see the notes after them.", "structure": {"cell": {"a": 10.616, "b": 11.01, "c": 11.653, "beta": 119.13}, "sites": [["K", "4e", 0.0887, 0.23, 0.1233], ["K", "4e", 0.3722, 0.7348, 0.7021], ["Au", "4e", 0.0123, 0.5911, 0.1396], ["Au", "4e", 0.0158, 0.583, 0.6803], ["Ge", "4e", 0.334, 0.5012, 0.4186], ["Ge", "4e", 0.3359, 0.0045, 0.4455], ["S", "4e", 0.1823, 0.5026, 0.4991], ["S", "4e", 0.2071, 0.6638, 0.8678], ["S", "4e", 0.2138, 0.1723, 0.4274], ["S", "4e", 0.2326, 0.5025, 0.2024], ["S", "4e", 0.4773, 0.0269, 0.3501], ["S", "4e", 0.499, 0.1506, 0.9916]], "relaxed_in": "r²SCAN+rVV10", "starting_structure": "a measured one from the Crystallography Open Database"}, "values": {"refractive_index_at_long_wavelengths": 2.31, "electronic_permittivity": 5.36, "refractive_index_at_589_nm": 2.45, "refractive_index_at_589_nm_by_polarisation": {"along c": 2.35, "along b": 2.37, "perpendicular to the bc plane": 2.62}, "birefringence_at_long_wavelengths": 0.237, "birefringence_at_589_nm": 0.268, "abbe_number": 13, "onset_of_direct_absorption_at_1_per_μm_eV": 3.22, "onset_above_band_gap_eV": 0.06, "onset_of_direct_absorption_at_10_per_μm_eV": 3.54, "direct_absorption_at_589_nm_per_μm": 0, "efficiency_of_an_ideal_solar_cell_0.5_μm_thick_by_direct_absorption_percent": 2.6}, "ground_state": {"method": "r²SCAN+rVV10", "program": "dft", "energy_above_hull_meV_per_atom": 0, "magnetic_order": "none"}, "notes_on_the_results": {"notes": ["Every transition is moved up by 0.65 eV, which makes the least direct gap 3.21 eV, as in HSE06. The band gap in HSE06 is 3.16 eV, and without phonons nothing is absorbed between the two.", "The transition across r²SCAN+rVV10's least direct gap, at the zone-boundary point k = (0.5, 0, 0), is weak: its Kane energy 2|p|²/m is 0.55 eV, as a mean over polarisations. The first transition at that point whose mean Kane energy is 1 eV or more lies 0.40 eV higher.", "The polarisations' onsets lie close together: their spread, from where one reaches 1 per μm to where all do, is 0.07 eV.", "Up to 10 eV, the mean ε₂, smoothed by 0.1 eV, has a peak of 7.1 at 5.9 eV.", "Sunlight (AM1.5G) offers 1.2 mA/cm² above the band gap of 3.16 eV, of which a film 500 nm thick on a mirror, with no reflection at its front, absorbs 1.0. With only the radiative loss of a perfect absorber with that gap, a film's efficiency would be 2.6%.", "Spin–orbit coupling, which is left out, narrows the least direct gap by 0.16 eV, and may move the onsets by as much.", "The remaining notes are on the crystal's structure and ground state.", "The ground state's band edges weren't searched for again with spin–orbit coupling, so its gap with that may be too wide."]}, "run_times": {"this_property": ["HSE06 single point with band energies (48 atoms, 4 k-points, bands at 6 k-points): 72 s on 32 vCPUs (Intel Xeon).", "r²SCAN+rVV10 single point with independent-particle optics (48 atoms, 16 k-points, 8-point k-mesh for the optics, 456 bands, k·p interpolation between the k-points): 3.2 min on 16 vCPUs (Intel Xeon).", "r²SCAN+rVV10 single point with independent-particle optics (48 atoms, 16 k-points, 1 k-point for the optics, 95 empty bands): 87 s on 16 vCPUs (Intel Xeon).", "Together these used 1.9 vCPU-hours."]}}